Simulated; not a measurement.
{"formula": "Ca2ScSbO6", "space_group": "P2_1/m", "property": "refractive index and optical absorption", "method": {"name": "r²SCAN by independent particles, moved to HSE06's gap, without excitons, local fields, phonons or spin–orbit coupling", "program": "dft", "known_error": "In our tests on 54 crystals with direct gaps over 1.2 eV, it missed the refractive index measured below the gap by 3% on average, while Abbe numbers were about a quarter too high, and absorption near the edge was often only half the measured."}, "notes": ["If p, d or f levels of Sb form a band edge, spin–orbit coupling mixes them, which can brighten a weak or forbidden transition, though not one that parity forbids, and can shrink the spread between polarisations.", "The remaining notes are on the crystal's structure and ground state.", "The gap in r²SCAN is typically 20 to 30% too narrow, by our tests."], "caution": "The crystal's structure or ground state is in some doubt; see the notes after the results.", "structure": {"cell": {"a": 5.497, "b": 7.847, "c": 5.662, "beta": 89.98}, "sites": [["Ca", "2e", 0.0175, 0.25, 0.5605], ["Ca", "2e", 0.4971, 0.25, 0.0439], ["Sc", "2a", 0, 0, 0], ["Sb", "2d", 0.5, 0, 0.5], ["O", "2e", 0.6037, 0.25, 0.4657], ["O", "2e", 0.906, 0.25, 0.9635], ["O", "4f", 0.2123, 0.0514, 0.3081], ["O", "4f", 0.3113, 0.0507, 0.7865]], "relaxed_in": "r²SCAN", "starting_structure": "a calculated one from the Open Quantum Materials Database"}, "values": {"refractive_index_at_long_wavelengths": 1.91, "electronic_permittivity": 3.66, "refractive_index_at_589_nm": 1.95, "refractive_index_at_589_nm_by_polarisation": {"at 3° from c": 1.94, "nearly perpendicular to the bc plane": 1.94, "along b": 1.96}, "birefringence_at_long_wavelengths": 0.019, "birefringence_at_589_nm": 0.02, "abbe_number": 41, "onset_of_direct_absorption_at_1_per_μm_eV": 5.1, "onset_above_band_gap_eV": 0.39, "onset_of_direct_absorption_at_10_per_μm_eV": 5.68, "direct_absorption_at_589_nm_per_μm": 0, "efficiency_of_an_ideal_solar_cell_0.5_μm_thick_by_direct_absorption_percent": 0.0}, "ground_state": {"method": "r²SCAN", "program": "dft", "energy_above_hull_meV_per_atom": 31, "magnetic_order": "none"}, "notes_on_the_results": {"notes": ["Every transition is moved up by 1.05 eV, which makes the least direct gap 4.81 eV, as in HSE06. The band gap in HSE06 is 4.71 eV, and without phonons nothing is absorbed between the two.", "The transition across r²SCAN's least direct gap, at Γ, is weak: its Kane energy 2|p|²/m is 0.12 eV, as a mean over polarisations. The first transition at that point whose mean Kane energy is 1 eV or more lies 0.24 eV higher.", "Some polarisation reaches 1 per μm at 5.06 eV, and at 5.44 eV all of them do, a spread of 0.38 eV. The first polarisation lies at 29° from c and the last along b, 90° apart.", "Up to 12 eV, the mean ε₂, smoothed by 0.1 eV, has peaks of 4.1 at 7.4 eV and 6.5 at 9.9 eV.", "The onsets share the error of HSE06's gap. In our tests on crystals other than halides to which it gave 4 to 6 eV, HSE06 missed 14 measured band gaps by 0.4 eV on average, nearly always too narrow, and 28 edges of absorption by as much, either way.", "The remaining notes are on the crystal's structure and ground state.", "The crystal lies 31 meV per atom above another structure of this formula, one from the Materials Project in space group P2_1/c."]}, "run_times": {"this_property": ["HSE06 single point with band energies (20 atoms, 24 k-points, bands at 4 k-points): 17 s on 16 vCPUs (AMD EPYC).", "r²SCAN single point with independent-particle optics (20 atoms, 72 k-points, 36-point k-mesh for the optics, 168 bands, k·p interpolation between the k-points): 1.7 min on 4 vCPUs (AMD EPYC).", "r²SCAN single point with independent-particle optics (20 atoms, 72 k-points, 1 k-point for the optics, 63 empty bands): 25 s on 4 vCPUs (AMD EPYC).", "Together these used 13 vCPU-minutes."]}}